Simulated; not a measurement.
{"property": "how strain changes a point defect's energies", "host": "B2 NiAl", "formula": "NiAl", "defect": "Hf on a site of Ni", "symbol": "Hf_Ni", "method": "Plane-wave PAW DFT, in a supercell of 128 sites with 6×6×6 k-points, Methfessel–Paxton smearing of 0.2 eV and the defect's own symmetry, at 0 K and without vibrations, dispersion or spin–orbit coupling. It started on that site and was rattled and relaxed, and no other site was searched. PBEsol relaxed the atoms to 0.005 eV/Å without strain, and to 0.01 at each strain of the series. r²SCAN and RPBE each moved the atoms again, without strain. Each method has its own lattice and elastic constants, and its cutoff's middle is 390 eV in PBEsol, 570 eV in r²SCAN and 390 eV in RPBE. Each relaxed cell was searched for lower electronic states of that symmetry. A strained one starts from the unstrained structure and magnetic order, so another form may come lower under strain. Dipoles come from the stress less the perfect supercell's, averaged over the defect's own symmetry.", "known_error": "On about 4×4×4 k-points the main method (PBEsol, or RPBE in Fe, Co and Ni) missed 63 measured volumes of solutes and vacancies in elemental metals by just over 25% of their mean size on average, with every clear sign right, which narrowly fails a mark that was set beforehand. It was worst in iron and for both vacancies that were checked, whose contractions came out about twice the measured ones. No compound was checked. The series' departures from straight lines depend on the k-mesh, and are unsure.", "definitions": "Strain and stress are positive in tension. The conventional cell's a lies along x and its b in the plane of x and y, and tensors are listed as xx, yy, zz, yz, xz and xy. The elastic dipole is minus the formation energy's slope in the strain, with the atoms' chemical potentials fixed. The relaxation volume is that energy's slope in the pressure, where 1 Å³ is 6.24 meV/GPa. It's the crystal's change of volume at a fixed number of sites. An atom's listed neighbours are only its nearest, and may leave out bonds that are over about a tenth longer. Under biaxial strain the crystal is a film on the named plane with a free face, and under uniaxial stress a bar along the named direction with free sides, both by linear elasticity.", "notes": [], "host_crystal": {"space_group": "Pm-3m", "a_b_c_Å": {"PBEsol": [2.862, 2.862, 2.862], "r²SCAN": [2.864, 2.864, 2.864], "RPBE": [2.916, 2.916, 2.916]}, "volume_per_atom_Å3": {"PBEsol": 11.72, "r²SCAN": 11.74, "RPBE": 12.4}, "bulk_modulus_GPa": {"PBEsol": 173, "r²SCAN": 176, "RPBE": 149}, "elastic_constants_in_PBEsol_GPa": {"C11": 225, "C12": 147, "C44": 128}}, "structure_in_PBEsol": {"point_group_within_0.04_Å": "m-3m", "in_words": "One Hf has 8 Al at 2.68 Å and 6 Ni at 2.80 Å, and lies on a site of Ni, which in the perfect crystal has 8 neighbours at a mean 2.48 Å.", "nearest_atoms_Å": ["Hf 0.00 0.00 0.00", "Al 1.55 1.55 1.55", "Al -1.55 1.55 1.55", "Al 1.55 1.55 -1.55", "Al -1.55 1.55 -1.55", "Al -1.55 -1.55 1.55", "Al 1.55 -1.55 1.55", "Al -1.55 -1.55 -1.55", "Al 1.55 -1.55 -1.55", "Ni 0.00 0.00 2.80", "Ni 2.80 0.00 0.00", "Ni -2.80 0.00 0.00", "Ni 0.00 0.00 -2.80", "Ni 0.00 2.80 0.00", "Ni 0.00 -2.80 0.00"]}, "Bader_charges_and_volumes_in_PBEsol": "Hf +0.63 e and 15.1 Å³; the perfect host's Al +1.74 e and 6.2 Å³; the perfect host's Ni -1.74 e and 17.2 Å³", "elastic_dipole_eV": {"PBEsol": [16.8, 16.8, 16.8, 0.0, 0.0, 0.0], "r²SCAN": [17.8, 17.8, 17.8, 0.0, 0.0, 0.0], "RPBE": [15.7, 15.7, 15.7, 0.0, 0.0, 0.0]}, "relaxation_volume_Å3": {"PBEsol": 15.6, "r²SCAN": 16.2, "RPBE": 16.8}, "slopes_of_the_formation_energy": {"meV_per_%_of_biaxial_strain": {"(0 0 1)": {"PBEsol": -117, "r²SCAN": -129, "RPBE": -108}}, "meV_per_%_of_strain_under_uniaxial_stress": {"[1 0 0]": {"PBEsol": -35, "r²SCAN": -39, "RPBE": -33}}}, "agreement_of_the_methods": "Each of the defect's volumes and slopes has 3 methods. Of the 3 that aren't close to zero, they agree on every sign, and their range is a median 16% of the largest size.", "series_in_PBEsol": {"hydrostatic_pressure": {"volume_change_%": [-1.5, 0.0, 1.5], "pressure_GPa": [2.68, 0.0, -2.5], "defect": {"change_in_formation_energy_meV": [256, 0, -249], "mean_distance_from_Hf_to_its_8_nearest_Al_Å": [2.663, 2.679, 2.695]}}, "biaxial_strain_on_(0 0 1)": {"strain_%": [-2.0, -1.0, 0.0, 1.0, 2.0], "stress_GPa": [-3.42, -1.75, 0.0, 1.86, 3.87], "volume_change_per_unit_strain": 0.69, "defect": {"change_in_formation_energy_meV": [125, 87, 0, -147, -342], "mean_distance_from_Hf_to_its_8_nearest_Al_Å": [2.665, 2.672, 2.679, 2.687, 2.695]}}, "uniaxial_stress_along_[1 0 0]": {"strain_%": [-1.0, 0.0, 1.0], "stress_GPa": [-1.16, 0.0, 1.02], "volume_change_per_unit_strain": 0.21, "defect": {"change_in_formation_energy_meV": [24, 0, -47], "mean_distance_from_Hf_to_its_8_nearest_Al_Å": [2.677, 2.679, 2.681]}}}, "run_times": ["PBEsol relaxation, in the DFT code (128 atoms): 32 s on 32 vCPUs (AMD EPYC).", "PBEsol relaxation and search for lower states of the perfect supercell, in the DFT code (128 atoms): 56 s on 32 vCPUs (AMD EPYC).", "PBEsol relaxation and search for lower states, in the DFT code (128 atoms): 126 s on 32 vCPUs (Intel Xeon).", "PBEsol relaxations and searches for lower states under strain of the perfect supercell, in the DFT code, 3 runs (128 atoms): 116 to 393 s each on 32 vCPUs (AMD EPYC).", "PBEsol relaxations and searches for lower states under strain, in the DFT code, 3 runs (128 atoms): 258 to 1,000 s each on 32 vCPUs (AMD EPYC, Intel Xeon).", "r²SCAN relaxation and search for lower states of the perfect supercell, in the DFT code (128 atoms): 123 s on 32 vCPUs (AMD EPYC).", "r²SCAN relaxation and search for lower states, in the DFT code (128 atoms): 1,723 s on 32 vCPUs (Intel Xeon).", "RPBE relaxation and search for lower states of the perfect supercell, in the DFT code (128 atoms): 76 s on 32 vCPUs (AMD EPYC).", "RPBE relaxation and search for lower states, in the DFT code (128 atoms): 341 s on 32 vCPUs (Intel Xeon)."]}